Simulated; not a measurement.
{"step": "Si3H8* → SiH3SiHSiH3* + H*", "covered_by": "(Cp)*, 6 in the cell, or 4.0 a nm²", "abbreviations": {"Cp": "cyclopentadienyl, C5H5"}, "face": "CoSi₂(111)", "about": "Part of a network of reactions for the thermal atomic layer deposition of CoSi2 on itself. The slab was cut from the crystal at rev-vdW-DF2's lattice (a = 5.349 Å), and is 10.7 Å thick, with its lowest 50% of atoms held and Si outermost. In rev-vdW-DF2 it had the lowest surface energy of 18 endings of 9 low-index faces that aren't polar, each in its smallest cell, at chemical potentials midway between those of the film's equilibria with its two neighbouring solids. In rev-vdW-DF2's tests of this slab with Cl, CO and an adatom, a finer k-mesh than the energies' moved an energy of adsorption by up to 0.02 eV (1.6%), a wider cell (where the site was the same) by 0.01 eV (1.2%), and more held layers by 0.09 eV (7.5%), where the percentages are of those energies' mean size.", "method": "Plane-wave PAW DFT in our DFT code. rev-vdW-DF2 made the structures and vibrations, from starts that learned potentials proposed, and r²SCAN+rVV10, optB88-vdW and RPBE are single points on those structures. optB88-vdW is close kin to rev-vdW-DF2, so their agreement shows little. RPBE has no dispersion, so it binds large fragments too weakly, to the slab and to each other. A star marks what is adsorbed. Energies are electronic, with no zero-point energy unless they say so. PET-MAD ran with D3 dispersion. The slab is Co48Si96, with its lowest 72 atoms held, in a cell of 1.49 nm² by 30 Å, with a dipole correction. Its k-mesh is 2×2 shifted for structures and 3×3 shifted for energies, which are extrapolated from a Gaussian smearing of 0.2 eV. Each energy had a search for lower electronic states. rev-vdW-DF2's also tested for a magnet, and the other methods have spin only where it found one. In a bond or a structure the slab's atoms are marked (s) and the layer's (l), and z is from the slab's highest atom under the layer alone. Atoms count as bonded within 1.22 times the sum of their covalent radii plus 0.1 Å, and hollows of different stacking aren't told apart. Wavenumbers are with the slab held still, so by the reduced mass the stretch of a bond to one of its atoms is too low, by up to about half where that atom is much the lighter. The layer is held still too, so the stretch of a heavy atom's bond to one of its light atoms can be several times too low. The layer's copies are spectators, and whatever the equation names is added to them. Every structure has that same count, which stay whole on the slab but are arranged anew, and its energy is taken against the layer alone, as its own search arranged it, which needn't be the lowest way. What is added can squeeze the spectators into the rest of a small cell, which can cost more than on a wide face at this coverage. Only a metal atom that is added, bare or in a complex, may bond to spectators, and not if one of its ligands is their like. Any other bond to one counts as another species, and so as another step. Whether such a layer would form, or last at a process's temperature, isn't tested here. Each reactant and product is at its lowest found, in a cell of its own with the whole layer. But Si3H8* was sought by landing the free molecule, so a lower form may lie behind a barrier. A path may pass through such a form, and the values still count from the given one.", "the_layer_alone_in_rev-vdW-DF2": {"copies_by_their_bonds": {"C to 1 Si": 3, "C to 1 Co; C to 1 Si (×2)": 1, "C to 1 Co; C to 1 Co and 1 Si; C to 1 Si": 1, "C to 1 Co and 1 Si (×4); C to 1 Si": 1}}, "search": "The learned potential PET-MAD began 18 scans and 40 guesses with the bonds half made, tried tops in 96 further arrangements of the spectators, and refined the lowest. DFT tried 1 of its lowest paths, and a lower one may exist. Moves between sites, of the spectators too, are taken to be faster than the step.", "known_errors": ["Against 15 barriers of small molecules on Ru, Rh, Ir and NiAl, derived from measurements (three are those of functionals that match molecular beams, one of them RPBE), the mean absolute error was 0.41 eV (46% of the mean size) in rev-vdW-DF2, 0.50 (55%) in r²SCAN+rVV10, 0.35 (39%) in optB88-vdW and 0.16 (18%) in RPBE. On average rev-vdW-DF2 put the 7 from the gas 0.56 eV (77%) too low, the 5 splittings on the surface 0.29 eV (31%) too low and the 3 recombinations 0.28 eV (22%) too high. In rev-vdW-DF2, 29 differences between them of over 0.2 eV (0.87 on average) were 58% off, and 86% had the right sign. So rev-vdW-DF2 missed our pass mark (0.2 eV and 25%, with differences under 50% off and 85% right in sign). RPBE met it. Trends between faces are barely tested. No measured case had a halogen, a precursor or a large ligand, or was on Mo or a silicide.", "That check is of clean faces. Among spectators only two values were checked, water's binding among O on Ru and CO's barrier to burning among O on Rh (with 0.44 of a layer, against the measured 0.5), and the mean absolute error was 0.18 eV (20% of the mean size) in rev-vdW-DF2, 0.33 (37%) in r²SCAN+rVV10, 0.18 (21%) in optB88-vdW and 0.27 (30%) in RPBE. These are too few for a pass.", "A lower arrangement may exist. A fragment that is no step's reactant has seldom had such a start.", "Of 161 random states and tops on covered faces, a search twice as long from another seed found one lower by over 0.1 eV for 29 (18%), by 1.12 eV at most, and only a higher one for 25. It found one for 1 of the 2 that had none.", "In 14 random cases with no spin in the narrower cells, VASP's r²SCAN+rVV10 gave the saddles' heights over their two ends within 0.008 eV of this program's on average (1.0% of their mean size), and 0.04 eV at worst."], "outcome": "The top is a saddle that was converged on DFT's forces, with a negative curvature along its mode. DFT relaxations from its two sides gave the structures before and after it. Those could stop at 0.05 eV/Å, so either may be a shelf and no true minimum.", "top_above_the_reactants_eV": {"covered": {"rev-vdW-DF2": 1.55, "r²SCAN+rVV10": 1.71, "optB88-vdW": 1.45, "RPBE": 2.08, "range": "0.63 eV, 37% of their mean size (0.26 eV without RPBE)"}}, "top_above_the_free_molecule_eV": {"covered": {"rev-vdW-DF2": 0.95, "r²SCAN+rVV10": 1.02, "optB88-vdW": 0.72, "RPBE": 2.37, "range": "1.65 eV, 130% of their mean size (0.30 eV without RPBE)", "signs": "agree"}}, "top_above_the_products_eV": {"covered": {"rev-vdW-DF2": 1.53, "r²SCAN+rVV10": 1.68, "optB88-vdW": 1.51, "RPBE": 1.15, "range": "0.53 eV, 36% of their mean size (0.17 eV without RPBE)"}}, "reaction_energy_eV": {"covered": {"rev-vdW-DF2": 0.03, "r²SCAN+rVV10": 0.03, "optB88-vdW": -0.06, "RPBE": 0.93, "range": "0.99 eV, 377% of their mean size (0.09 eV without RPBE)", "signs": "differ, but only by RPBE's"}, "clean": {"rev-vdW-DF2": -1.51, "r²SCAN+rVV10": -2.09, "optB88-vdW": -1.13, "RPBE": -1.25}}, "rates": {"about": "By transition-state theory, at kT/h over the highest in free energy of the top and the two sides, with no tunnelling, diffusion or count of equivalent paths. Where two fragments meet, a constant is per site, and is to be multiplied by both coverages. The adsorbate's atoms vibrate harmonically on a rigid slab, with imaginary modes and those under 50 cm⁻¹ raised to that, which understates the entropy of what is loosely bound. They leave out the layer's own vibrations and the entropy of its arrangements.", "°C": [200, 300, 400], "forward": {"rev-vdW-DF2_zero_point_change_to_the_top_eV": -0.07, "rev-vdW-DF2_prefactor_over_the_top_at_300_°C_per_s": "1.7e+11", "log10_rate_constant_per_s": {"rev-vdW-DF2": [-4.6, -1.8, 0.1], "r²SCAN+rVV10": [-6.2, -3.2, -1.0], "optB88-vdW": [-3.5, -0.9, 0.9], "RPBE": [-10.2, -6.5, -3.8], "range": [6.7, 5.6, 4.7], "range_without_RPBE": [2.7, 2.3, 1.9]}}, "backward": {"rev-vdW-DF2_zero_point_change_to_the_top_eV": -0.06, "rev-vdW-DF2_prefactor_over_the_top_at_300_°C_per_s": "7.2e+13", "log10_rate_constant_per_s": {"rev-vdW-DF2": [-1.8, 1.0, 2.9], "r²SCAN+rVV10": [-3.4, -0.4, 1.8], "optB88-vdW": [-1.6, 1.2, 3.1], "RPBE": [2.1, 4.2, 5.7], "range": [5.5, 4.6, 3.9], "range_without_RPBE": [1.8, 1.6, 1.3]}}, "from_the_gas": {"about": "Of an ideal gas that is trapped at every collision, and then either leaves or takes this step, on 15 sites a nm². It assumes a free way to where the path begins, which may be a ready hole in the layer, so the real chance may be orders of magnitude lower.", "collisions_per_site_and_s_at_10_Pa": [8400.0, 7600.0, 7000.0], "log10_chance_per_collision_if_the_way_in_is_free": {"rev-vdW-DF2": [-15.3, -13.5, -12.2], "r²SCAN+rVV10": [-16.1, -14.2, -12.7], "optB88-vdW": [-12.8, -11.4, -10.4], "RPBE": [-30.5, -26.0, -22.8], "range": [17.7, 14.6, 12.4], "range_without_RPBE": [3.3, 2.8, 2.3]}}}, "in_rev-vdW-DF2": {"apart": {"Si3H8*": "it lies clear of the slab", "H*": "H to 1 Co and 1 Si", "SiH3SiHSiH3*": "Si to 1 Co and 1 Si; H to 1 Co; Si to 1 Co and 2 Si"}, "along_the_path": {"before": {"eV_against_the_top_on_the_structures_mesh": -1.21, "parting_Si5–H6_Å": 1.5, "bonded": "it lies clear of the slab"}, "top": {"eV_against_the_top_on_the_structures_mesh": 0.0, "parting_Si5–H6_Å": 1.91, "bonded": "H to 1 Si"}, "after": {"eV_against_the_top_on_the_structures_mesh": -0.98, "parting_Si5–H6_Å": 2.71, "bonded": "Si to 1 Si; H to 1 Co and 1 Si"}}, "at_the_top": {"bonds_to_the_slab_Å": {"H6–Si(s)": [1.74]}, "own_bonds_Å": {"Si1–H2": 1.5, "Si1–H3": 1.49, "Si1–H4": 1.5, "Si1–Si5": 2.38, "Si5–H7": 1.5, "Si5–Si8": 2.37, "Si8–H9": 1.5, "Si8–H10": 1.49, "Si8–H11": 1.5}, "bader_charge_e": -0.35, "bader_charges_e": {"Si1": 1.92, "Si5": 0.75, "Si8": 1.92}, "work_function_eV": {"the_layer_alone": 4.06, "with_it": 4.34}, "wavenumbers_cm-1": "968i 57 78 87 105 121 149 152 263 305 381 392 442 465 481 534 609 693 802 825 850 904 910 920 925 1139 2102 2114 2136 2137 2144 2148 2163", "to_the_nearest_spectators_Å": ["H7–H(l) 2.08", "H11–H(l) 2.39", "Si8–H(l) 2.52"], "structure_Å": "Si1 0.00 0.00 4.50; H2 1.21 0.75 4.03; H3 0.45 -1.06 5.45; H4 -0.85 0.96 5.27; Si5 -1.35 -1.06 2.85; H6 -0.53 -0.93 1.13; H7 -1.02 -2.50 3.07; Si8 -3.30 -0.93 4.19; H9 -2.82 -1.41 5.52; H10 -3.82 0.46 4.35; H11 -4.42 -1.84 3.77; Si(s) -1.72 -1.18 -0.11; H(l) -0.84 -4.23 1.93; H(l) -5.73 -3.82 4.02; H(l) -4.33 -0.14 2.03"}}, "notes": ["On the clean face's lowest proposed path DFT found no saddle, as it only falls towards the products, so there is no top to compare.", "Some of the clean face's values are from a cell of another width.", "In RPBE the reactant lies above the free molecule at this structure, so barriers and rates from that state mean little there."], "doubts": ["Some of these results are doubtful; see the notes after them."], "notes_on_the_results": {"doubts": ["SiH3SiHSiH3* is 0.21 eV higher in rev-vdW-DF2 in the lowest pose found with no bond past the usual limit.", "SiH3SiHSiH3* on the clean face is 0.40 eV higher in rev-vdW-DF2 in the lowest pose found with no bond past the usual limit.", "In rev-vdW-DF2 1 of 6 starts of SiH3SiHSiH3* on the clean face didn't stay as they were. The lowest of those became SiH3SiHSiH2* + H*, 0.01 eV below the given state, which may be short-lived."]}, "run_times": ["a search for a fragment's layers with the learned potential PET-MAD (244 atoms): 6,794 s on 16 vCPUs (AMD EPYC).", "anneals by molecular dynamics, and relaxations with a learned potential, and not DFT (204 atoms): 115 s on one shared H100.", "relaxations with a learned potential, and not DFT (204 atoms): 3 s on one shared H100.", "rev-vdW-DF2 relaxation of a slab in our DFT code, 4 runs (204 atoms): 220 to 486 s each on 16 vCPUs (AMD EPYC).", "rev-vdW-DF2 single point on a slab in our DFT code, with a search for lower electronic states, 2 runs (204 to 215 atoms): 369 to 450 s each on 32 vCPUs (AMD EPYC, Intel Xeon).", "a search for a fragment's poses with the learned potential PET-MAD (155 atoms): 873 s on 16 vCPUs (AMD EPYC).", "a search for a step's saddles with the learned potential PET-MAD, 2 runs (155 to 215 atoms): 2,184 to 6,560 s each on 16 vCPUs (AMD EPYC, Intel Xeon).", "a search for a fragment's poses among spectators with the learned potential PET-MAD (215 atoms): 1,101 s on 16 vCPUs (Intel Xeon).", "rev-vdW-DF2 search for a saddle and its ends in our DFT code, with the learned potential PET-MAD choosing the steps (215 atoms): 1,755 s on 16 vCPUs (Intel Xeon).", "r²SCAN+rVV10 single point on a slab in our DFT code, with a search for lower electronic states, 2 runs (204 to 215 atoms): 197 to 462 s each on 32 vCPUs (AMD EPYC, Intel Xeon).", "optB88-vdW single point on a slab in our DFT code, with a search for lower electronic states, 2 runs (204 to 215 atoms): 70 to 77 s each on 32 vCPUs (AMD EPYC).", "RPBE single point on a slab in our DFT code, with a search for lower electronic states, 2 runs (204 to 215 atoms): 59 to 70 s each on 32 vCPUs (AMD EPYC, Intel Xeon).", "rev-vdW-DF2 single point on a slab in our DFT code, with a search for lower electronic states (204 atoms): 80 s on 16 vCPUs (AMD EPYC).", "rev-vdW-DF2 force constants of an adsorbate by finite differences in our DFT code, 2 runs (215 atoms): 982 to 1,483 s each on 16 vCPUs (AMD EPYC, Intel Xeon)."]}